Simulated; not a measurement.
{"formula": "Sr2CoWO6", "space_group": "P-1", "property": "Raman spectrum", "method": {"name": "harmonic modes at Γ, from force constants by displacements in r²SCAN+U", "program": "The DFT code, with our own scripts for the modes and their symmetries", "known_error": "In our tests on 11 magnets with a gap, ten of them with a U, half of 62 measured Raman lines were met within 1.2%, and nine in ten within 3.8%."}, "notes": ["Only a few kinds of bond are examined in naming a mode's motion, so it may also stretch others.", "Scattering by magnons is left out.", "Wavevectors q are in the reciprocal axes of the conventional cell.", "The values leave out spin–orbit coupling.", "The remaining notes are on the crystal's structure and ground state.", "The crystal's structure is within 0.1 Å of space group C2/m.", "In our tests on oxides, the gap in r²SCAN with a U missed measured ones by 0.5 eV on average, and was about as often too wide as too narrow.", "r²SCAN+U can choose the wrong magnetic order, or give one to a crystal that really has none.", "With a U, an order of the d orbitals can distort a crystal far more than it really does."], "caution": "Some of these results are doubtful; see the notes after them.", "structure": {"cell": {"a": 5.595, "b": 5.601, "c": 5.607, "alpha": 119.5, "beta": 90.37, "gamma": 119.93}, "sites": [["Sr", "2i", 0.2517, 0.4986, 0.7463], ["Co", "1a", 0, 0, 0], ["W", "1f", 0.5, 0, 0.5], ["O", "2i", 0.2243, 0.9924, 0.7031], ["O", "2i", 0.2674, 0.9499, 0.2039], ["O", "2i", 0.2888, 0.5213, 0.2874]], "relaxed_in": "r²SCAN+U (U = 2.3 eV on Co and 3 eV on W)", "starting_structure": "a calculated one from the Materials Project"}, "values": {"lines_allowed_by_symmetry": 12, "strongest_line_cm-1": null, "strongest_line_percent_of_area": null, "strongest_line_efficiency_1e-9_per_cm_per_sr": null, "total_efficiency_1e-9_per_cm_per_sr": null, "lines": [{"frequency_cm-1": 53, "symmetry": "Ag", "kinetic_energy_and_motion": "O 95%"}, {"frequency_cm-1": 62, "symmetry": "Ag", "kinetic_energy_and_motion": "O 99%"}, {"frequency_cm-1": 132, "symmetry": "Ag", "kinetic_energy_and_motion": "Sr 95%"}, {"frequency_cm-1": 135, "symmetry": "Ag", "kinetic_energy_and_motion": "Sr 97%"}, {"frequency_cm-1": 142, "symmetry": "Ag", "kinetic_energy_and_motion": "Sr 86%"}, {"frequency_cm-1": 191, "symmetry": "Ag", "kinetic_energy_and_motion": "O 85%, Sr 15%"}, {"frequency_cm-1": 431, "symmetry": "Ag", "kinetic_energy_and_motion": "O 100%"}, {"frequency_cm-1": 441, "symmetry": "Ag", "kinetic_energy_and_motion": "O 100%"}, {"frequency_cm-1": 450, "symmetry": "Ag", "kinetic_energy_and_motion": "O 100%"}, {"frequency_cm-1": 588, "symmetry": "Ag", "kinetic_energy_and_motion": "O 100%; stretches W–O"}, {"frequency_cm-1": 591, "symmetry": "Ag", "kinetic_energy_and_motion": "O 100%; stretches W–O"}, {"frequency_cm-1": 842, "symmetry": "Ag", "kinetic_energy_and_motion": "O 100%; stretches W–O"}], "optical_modes_by_where_symmetry_allows_them": {"Raman": "12Ag", "infrared": "15Au"}}, "ground_state": {"method": "r²SCAN+U", "program": "dft", "energy_above_hull_meV_per_atom": 0, "magnetic_order": "antiferromagnetic"}, "notes_on_the_results": {"notes": ["The lines' areas aren't calculated. The DFT code gives a magnet's only in a GGA, and in PBEsol without a U this one has no gap, or almost none.", "Its harmonic spectrum, by frozen waves, has a mode of 43i cm⁻¹ at q = (1/2, 1/2, 1/2), so the crystal may distort at 0 K, and all of this is for the undistorted structure.", "The remaining notes are on the crystal's structure and ground state.", "The crystal's relaxation began in space group I4/m with 10 atoms in the primitive cell, and didn't keep that symmetry."]}, "run_times": {"this_property": ["r²SCAN+U finite-difference Γ-point phonons with their ground state (20 atoms, 75 k-points, spin-polarised): 75 min on 16 vCPUs (AMD EPYC).", "PBEsol single point (20 atoms, 32 k-points, spin-polarised): 17 s on 4 vCPUs (Intel Xeon).", "Together these used 20 vCPU-hours."]}}